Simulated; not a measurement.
{"formula": "Sr6SbP2Cl3", "space_group": "C2/m", "property": "relaxed structure and formation energy", "method": {"name": "r²SCAN+rVV10", "program": "dft"}, "notes": ["A learned potential took the relaxation's first steps, and DFT finished it. No distortion of lower symmetry was looked for, except any that an order of spins or orbitals brings, so the crystal may be unstable against one.", "The values with spin–orbit coupling rest on a further run, with no atom moved. All the others leave it out.", "The hull is built from a list of measured and predicted phases of these elements, in the same method. Most of those were relaxed by a learned potential and then loosely by DFT, which in a few left the potential's cell as it was.", "A label such as Sr1 counts that element's sites, in the structure's order.", "Our list of phases has no other structure of this formula, so none was compared.", "Without spin–orbit coupling, a narrow gap in r²SCAN+rVV10 of a compound of Sb, Te, Hg or Tl can be too wide as well as too narrow."], "structure": {"cell": {"a": 19.265, "b": 4.506, "c": 8.75, "beta": 100.11}, "sites": [["Sr", "4i", 0.1668, 0, 0.1121], ["Sr", "4i", 0.1752, 0, 0.5736], ["Sr", "4i", 0.4899, 0, 0.7446], ["Sb", "2a", 0, 0, 0], ["P", "4i", 0.3327, 0, 0.6569], ["Cl", "2c", 0, 0, 0.5], ["Cl", "4i", 0.3286, 0, 0.1612]], "relaxed_in": "r²SCAN+rVV10", "before_relaxation": {"source": "a calculated one from the Alexandria database", "space_group": "C2/m", "cell": {"a": 19.875, "b": 4.517, "c": 8.898, "beta": 101.31}, "sites": [["Sr", "4i", 0.1655, 0, 0.1125], ["Sr", "4i", 0.1781, 0, 0.5729], ["Sr", "4i", 0.4852, 0, 0.7437], ["Sb", "2a", 0, 0, 0], ["P", "4i", 0.332, 0, 0.6569], ["Cl", "2c", 0, 0, 0.5], ["Cl", "4i", 0.3248, 0, 0.1604]]}}, "values": {"formation_energy_eV_per_atom": -1.917, "energy_above_hull_meV_per_atom": 57, "cohesive_energy_eV_per_atom": 4.04, "band_gap_eV": 1.06, "gap_is_direct": false, "least_direct_gap_eV": 1.08, "density_g_per_cm3": 3.62, "volume_Å3_per_atom": 31.16, "magnetic_order": "none", "formation_energy_with_spin_orbit_eV_per_atom": -1.917, "band_gap_with_spin_orbit_eV": 1.03, "least_direct_gap_with_spin_orbit_eV": 1.06, "dimensions_of_bonding": 3, "is_polar": false, "nearest_neighbours_Å": {"Sr–P": 2.99, "Sr–Cl": 3.07, "Sr–Sb": 3.16}, "neighbours": {"Sr1": "2 P at 3.03 Å, 3 Cl (1 at 3.07 and 2 at 3.30 Å) and 1 Sb at 3.19 Å", "Sr2": "3 P (1 at 2.99 and 2 at 3.01 Å) and 3 Cl (2 at 3.24 and 1 at 3.32 Å) [SrP₃Cl₃ octahedron, angles 87 to 97°]", "Sr3": "1 P at 2.99 Å, 3 Cl (2 at 3.14 and 1 at 3.45 Å) and 2 Sb at 3.16 Å [SrPCl₃, with angles of 89, 90, 92 and 179°]", "Sb": "6 Sr (4 at 3.16 and 2 at 3.19 Å) [octahedron, angles 81 to 99°]", "P": "6 Sr (2 at 2.99, 2 at 3.01 and 2 at 3.03 Å)", "Cl1": "6 Sr (4 at 3.14 and 2 at 3.32 Å)", "Cl2": "6 Sr at 3.07 to 3.45 Å"}, "lowest_mixture_of_other_formulas": [{"formula": "Sr2PCl", "space_group": "I4_1/amd", "share_of_atoms": 0.667, "formation_energy_eV_per_atom": -1.99, "structure_is_from": "our own calculations"}, {"formula": "Sr5Sb3Cl", "space_group": "P6_3/mcm", "share_of_atoms": 0.25, "formation_energy_eV_per_atom": -1.613, "structure_is_from": "our own calculations"}, {"formula": "SrCl2", "space_group": "Pnma", "share_of_atoms": 0.083, "formation_energy_eV_per_atom": -2.932, "structure_is_by_analogy": true}], "energy_above_that_mixture_meV_per_atom": 57}, "notes_on_the_results": {"notes": ["Through its 2 P and 3 Cl, Sr1 shares edges with 8 Sr, and corners with 9 Sr (Sr–P/Cl–Sr 87 to 179°). Through its 3 P and 3 Cl, Sr2 shares edges with 12 Sr, and corners with 6 Sr (Sr–P/Cl–Sr 177 to 180°). Through its 1 P and 3 Cl, Sr3 shares edges with 5 Sr, and corners with 10 Sr (Sr–P/Cl–Sr 87 to 180°). That count leaves out Sb.", "The formation energy is relative to fcc Sr (ferromagnetic in r²SCAN+rVV10, unlike the real metal; the moments lower that metal by about 8 meV per Sr atom), rhombohedral Sb, black P (measured enthalpies usually start from red P or else from white P, which lies higher) and Cl₂ molecules.", "The SrCl₂ in the mixture lies 9 meV per atom below a measured form, which is in space group Fm-3m (COD 1541509).", "No moments survive from a start with parallel spins.", "The band gap is indirect, from Γ to the zone-boundary point k = (1, 0, 0). The least direct gap lies at the zone-boundary point k = (1, 0, 0). Here k is in the reciprocal axes of the conventional cell."], "on_the_method": {"known_error": "On compounds with a large volume per atom in our tests, it missed measured formation enthalpies by 0.06 eV per atom and volumes by 1.7% on average. Its competing phases and elements may have used any of our builds. Put on one zero, their energies agreed within 0.13 meV per atom in nine of ten, but about one magnetic run in fifty ended in another state."}}, "run_times": {"relaxation_and_ground_state": ["The learned potential PET-MAD, first guess at the structure, which DFT may not use (12 atoms): 13 s on 4 vCPUs (Intel Xeon).", "r²SCAN+rVV10 single point, 2 runs (12 atoms): 15 s (25 k-points) and 30 s (24 k-points, spin-polarised) on 4 vCPUs (Intel Xeon).", "r²SCAN+rVV10 single point (12 atoms, 120 k-points): 25 s on 16 vCPUs (Intel Xeon).", "r²SCAN+rVV10 relaxation (12 atoms, 24 k-points, 5 steps): 15 s on 16 vCPUs (Intel Xeon).", "r²SCAN+rVV10 single point with band energies, 2 runs (12 atoms, 24 k-points): 11 s (bands at 44 k-points) and 15 s (bands at 78 k-points) on 16 vCPUs (Intel Xeon).", "r²SCAN+rVV10+SOC single point with band energies (12 atoms, 25 k-points, bands at 11 k-points): 5 s on 16 vCPUs (AMD EPYC).", "Together these used 23 vCPU-minutes."]}}